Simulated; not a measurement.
{"formula": "ZrTi2Co3", "space_group": "P4/mmm", "property": "orbital make-up of the electronic states", "method": {"name": "r²SCAN, with Löwdin's projections of the states", "program": "our DFT code", "known_error": "In our tests on 61 crystals, our DFT code and VASP agreed within 0.05 eV on a centre and 1 point on a share nine times in ten, but another choice of orbitals often changes a share by 10 to 60% of itself, and typically moves a centre by 0.1 eV, or by 0.3 for an early metal's d and 0.7 for a metal's p."}, "notes": ["Our DFT code projects the states on free atoms' orbitals, made orthogonal by Löwdin's method, and our own script averages over energy, so counts and shares are approximate.", "A shell's centre is the mean energy of the middle 80% of its filled states, over all its element's atoms, and its marks are the means around their 10% and 90% points. Its count includes its share of the bonds, so a formally empty shell has one too.", "Energies are from the Fermi level, and states are counted down to −12 eV, or −17 for Zr 4d and Ti 3d. A shell may have gaps between its marks, so its centre is a mean and needn't be a level. Weight in a distant band can pull a mark far out, and the centre too.", "Densities of states are of both spins, and are converged to about 5%, except beside narrow peaks and in dips. Those at the Fermi level are averaged over about 0.1 eV, so beside a steep edge they take in its tail.", "The rest of the states lies in shells that aren't named, such as most elements' outer s, or in no orbital, as between the atoms. Most metals' empty p shells aren't projected on, so their neighbours' counts and shares take in part of that weight.", "The remaining notes are on the crystal's structure and ground state.", "r²SCAN puts the magnetic metals Cr, Fe and Co too low in energy beside many of their compounds, so one that has been made can seem unstable, most of all where that element is among its competing phases.", "r²SCAN can give a metal moments that are too large, or that the real one lacks, and can choose the wrong order."], "structure": {"cell": {"a": 3.047, "c": 9.266}, "sites": [["Zr", "1a", 0, 0, 0], ["Ti", "2g", 0, 0, 0.3403], ["Co", "1d", 0.5, 0.5, 0.5], ["Co", "2h", 0.5, 0.5, 0.1892]], "relaxed_in": "r²SCAN", "starting_structure": "a calculated one from the Alexandria database"}, "values": {"filled_shells": {"Zr 4d": {"electrons_per_atom": 3.3, "centre_eV": -2.37, "lower_mark_eV": -4.3, "upper_mark_eV": -0.4}, "Ti 3d": {"electrons_per_atom": 2.9, "centre_eV": -2.3, "lower_mark_eV": -4.1, "upper_mark_eV": -0.6}, "Co 3d": {"electrons_per_atom": 7.8, "centre_eV": -2.54, "lower_mark_eV": -3.9, "upper_mark_eV": -1.3}}, "states_at_the_fermi_level_per_eV_per_atom": 0.54, "mean_states_per_eV_per_atom_in_ranges_from_the_fermi_level": {"−1.5 to 0 eV": 0.77, "−0.3 to 0 eV": 0.51, "0 to 0.3 eV": 0.61, "0 to 1.5 eV": 1.22}, "shares_at_the_fermi_level_percent": {"Ti 3d": 37, "Zr 4d": 28, "Co 3d": 18, "the rest": 17}, "states_at_the_fermi_level_per_eV_per_atom_of_its_element": {"Zr 4d": 0.9, "Ti 3d": 0.6, "Co 3d": 0.2}}, "ground_state": {"method": "r²SCAN", "program": "our DFT code", "energy_above_hull_meV_per_atom": 24, "magnetic_order": "ferromagnetic"}, "notes_on_the_results": {"notes": ["Within 1.5 eV of the Fermi level the density of states, per eV and atom and averaged over about 0.1 eV, is highest (2.20) at +1.25 eV. Within 1.5 eV of the Fermi level it is lowest (0.46) at −0.30 eV."]}, "run_times": {"this_property": ["Our DFT code, r²SCAN single point with density of states (6 atoms, 576 k-points, 3,388-point k-mesh for the density of states, spin-polarised): 33 s on 16 vCPUs (AMD EPYC)."]}}